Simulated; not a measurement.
{"formula": "BaSb2B2O7", "space_group": "R32", "property": "point defect", "of": {"defect": "Sb on Ba's site"}, "method": {"name": "HSE06 supercell at one k-point, with the atoms held where r²SCAN left them after a search in PBEsol, and corrected for its size", "program": "VASP 6.6.1, with our DFT code for the band gap and the permittivities, and pydefect 0.10.1 for the correction"}, "notes": ["Charges from +3 to +1 were calculated, in a supercell of 72 atoms whose images lie 10.2 Å apart. There, at one mean-value k-point, away from Γ, VASP relaxed ten defect structures with PBEsol, and then, with r²SCAN, the best at each charge that the defect held. A relaxation stops, often at its first step in the second functional, once it is predicted to gain under 4 meV more in the first or 8 meV in the second, and that gain is counted. One that runs out of steps may have up to 50 meV left. The size correction (after Kumagai and Oba) uses a static permittivity of 12.1 to 14.1 by axis.", "Only the nearest neighbours are listed, so longer bonds may be left out.", "The remaining notes are on the crystal's structure and ground state.", "The gap in r²SCAN is typically 20 to 30% too narrow, by our tests."], "caution": "Some of these results are doubtful; see the notes after them.", "structure": {"cell": {"a": 5.102, "c": 22.035}, "sites": [["Ba", "3a", 0, 0, 0], ["Sb", "6c", 0, 0, 0.209], ["B", "6c", 0, 0, 0.4337], ["O", "3b", 0, 0, 0.5], ["O", "18f", 0.0282, 0.5672, 0.0749]], "relaxed_in": "r²SCAN", "starting_structure": "a calculated one, made by putting other elements into a structure from the Materials Project or the Crystallography Open Database and relaxing it with the learned potential PET-OMat"}, "values": {"host_band_gap_eV": 3.59, "stable_charges": [1, 0], "further_charges_may_be_stable": true, "transition_levels": [{"charges": "+1/0", "above_valence_band_eV": 2.85, "below_conduction_band_eV": 0.73}]}, "ground_state": {"method": "r²SCAN", "program": "our DFT code", "energy_above_hull_meV_per_atom": 8, "magnetic_order": "none"}, "notes_on_the_results": {"notes": ["VASP then ran HSE06 on two of the defect's structures and on the perfect cell, with the atoms held. Those are the states that were stable in r²SCAN or might become so, and the hybrid hasn't tested any other charge. The valence-band top is the perfect cell's highest level, moved by r²SCAN's step from its k-point to the true top, and the gap of 3.6 eV is HSE06's by our DFT code. These values leave out spin–orbit coupling, which hardly changes the ground state's gap.", "As the Fermi level rises through the gap, the defect's charge goes from +1 to 0. (+1/0) lies 2.85 eV above the valence-band top and 0.73 eV below the conduction-band bottom. No negative state was found to be stable in the gap (but no starting structure put a second electron into the first one's distortion).", "Counting from the valence-band top, the study from r²SCAN's energies, in the same gap, has (+1/0) at 2.34 eV. That study's energy at a charge of 0 isn't plain r²SCAN's, whose self-interaction tends to spread a carrier. The trapped electron's energy is taken from its orbital, as calculated in the same structure without that carrier.", "At a charge of +1, it has 6 O at 2.16 to 2.53 Å, where Ba had 12 O at 2.82 to 3.27 Å (of which 6 O are now 3.78 to 4.01 Å away), and lies 1.0 Å off the site. At a charge of 0, with one unpaired electron and 78% of the atoms' spin on one Sb, it has 8 O at 2.14 to 3.38 Å, where Ba had 12 O at 2.82 to 3.27 Å (of which 4 O are now 3.44 to 3.98 Å away), and lies 0.7 Å off the site.", "With self-interaction taken out, the study in r²SCAN traps an electron 1.25 eV from the conduction-band bottom, at a charge of 0. Methods can differ by half an eV or more on such a carrier, even on one structure.", "No run was made at a negative charge, since the search stops where PBEsol shows no level of the defect's own for more electrons, so such a state isn't ruled out.", "HSE06 often makes so wide a gap too narrow, by a few tenths of an eV or, in the widest, by over 2 eV, so levels may lie further from one edge or both than is given, and one just inside the true gap may be missed."], "on_the_method": {"known_error": "This sort of defect wasn't checked systematically, but donors' levels deeper than 0.1 eV were 0.3 eV from measured ones on average, and anion vacancies' 0.5 eV."}}, "run_times": {"this_property": ["Our DFT code, r²SCAN single point (12 atoms, 64 k-points): 6 s on 4 vCPUs (AMD EPYC).", "Our DFT code, HSE06 single point with band energies (12 atoms, 64 k-points, bands at 4 k-points): 79 s on 16 vCPUs (Intel Xeon).", "Our DFT code, r²SCAN single point with band energies (12 atoms, 108 k-points, bands at 4 k-points): 10 s on 4 vCPUs (Intel Xeon).", "Our DFT code, r²SCAN DFPT Γ-point phonons, permittivity and Born charges with their ground state (12 atoms, 64 k-points, further k-points of its own for the field's response): 96 s on 4 vCPUs (Intel Xeon Platinum 8175M).", "Our DFT code, r²SCAN DFPT Γ-point phonons with their ground state (12 atoms, 196 k-points): 26 s on 16 vCPUs (Intel Xeon).", "pydefect, finite-size charge corrections, 15 runs: 1 to 4 s each on 4 vCPUs, summing to 33 s.", "Its runs, timed or not, include those on the perfect crystal, and the semilocal search for the defect's structures."]}}